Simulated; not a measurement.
{"material": "amorphous Hf₅₂Al₃₅Ti₁₃ oxide", "family": "amorphous high-κ oxides", "design": {"base": "Hf", "second": "Ti", "second_percent": 13, "third": "Al", "third_percent": 35, "fourth": null, "fourth_percent": 0, "nitrogen": 0}, "nominal_atomic_percent": {"Al": 12.39, "Hf": 18.41, "O": 64.6, "Ti": 4.6}, "method": "One cell of this glass, which learned potentials quenched from the melt and DFT then relaxed. One cell's values scatter about the glass's. Springs kept the hot anions from pairing. So fast a quench leaves more disorder than a real glass has, and the composition may really crystallise or unmix. VASP then calculated the cells in r²SCAN+rVV10 at one k-point, without spin. A cell counts as relaxed if no force is over 0.15 eV/Å. A learned potential proposes how the ions follow a strain or a field, and directions in which it slides are pinned. That can leave one cell's modulus a fifth too high. The moduli are Voigt's averages, an upper bound. Neighbours are counted within 1.32 times the cation's usual distance to its three nearest anions, and their means are over the cations. The mean bond length averages each kind of bond's median. The formation energy is from the elements' crystals and molecules, whose runs had their own cutoff and k-meshes, with no correction. The electrons' responses are plain r²SCAN's. The spectrum is of independent electrons on a finer mesh, with the empty bands raised by HSE06's shift. Tauc's line is fitted where α is 30,000 to 200,000 per cm, and no gap is given where it ends well below the cells' lowest transitions. The index is at 633 nm, from ε∞ in a finite field, with that spectrum's dispersion.", "check_against_measurements": {"summary": "Against measurements on dense films and bulk glasses of oxides and oxynitrides, this method's mean error, and its root-mean-square error in a change, were: density 1% low and 5% (45 cases); Young's modulus 18% low and 21% (29 cases); index 1% high and 3% (34 cases); dielectric constant κ 3% low and 37% (76 cases); Tauc gap 13% low and 23% (31 cases, and 1 with no value). Over amorphous materials of all sorts, they were 1% high and 2% for 50 bond lengths, and 1% high and 13% for 53 coordination numbers. No formation energy or thermal conductivity was compared.", "properties": {"density": {"bar": "met", "least_change_taken_as_resolved": "12%"}, "Young's modulus": {"bar": "missed, with an error in a change of 21% (23% among films), against a bar of 11% and 64% for predicting no change", "least_change_taken_as_resolved": "26%"}, "refractive index": {"bar": "missed, with an error in a change of 4.1% among films, against a bar of 3.5% and 19% for predicting no change", "least_change_taken_as_resolved": "7%"}, "dielectric constant κ": {"bar": "missed, with an error in a change of 37% (45% among films), against a bar of 15% and 90% for predicting no change", "least_change_taken_as_resolved": "57%"}, "Tauc gap": {"bar": "missed, with an error in a change of 23%, against a bar of 9% and 39% for predicting no change", "least_change_taken_as_resolved": "26%"}, "mean bond length": {"bar": "missed, with an error in a change of 2.7% among films, against a bar of 2% and 22% for predicting no change", "least_change_taken_as_resolved": "4%"}, "mean coordination number": {"bar": "missed, with an error in a change of 13% (15% among films), against a bar of 10% and 69% for predicting no change", "least_change_taken_as_resolved": "17%"}}}, "atoms_in_the_cell": {"Al": 12, "Hf": 18, "O": 62, "Ti": 4}, "density_g_per_cm3": 7.135, "youngs_modulus_gpa": 163.329, "mean_coordination": 5.882, "mean_bond_length_angstrom": 2.014, "formation_energy_ev_per_atom": -3.522, "static_dielectric_constant": 18.556, "refractive_index": 2.027, "tauc_gap_ev": 4.121, "bulk_modulus_gpa": 127.592, "shear_modulus_gpa": 63.471, "electronic_dielectric_constant": 3.988, "hse06_gap_between_levels_at_gamma_ev": 4.5, "failures": [], "structure_from_the_learned_potential": {"cubic_cell_side_angstrom": 10.328, "positions_angstrom": {"Al": [[5.428, 2.996, 0.008], [5.386, 8.091, 4.305], [9.364, 1.234, 2.512], [9.95, 6.782, 6.893], [4.99, 5.014, 4.584], [7.586, 6.057, 5.641], [7.887, 4.556, 8.265], [5.631, 10.283, 9.23], [10.243, 1.879, 5.035], [6.651, 8.995, 6.739], [3.122, 1.084, 0.253], [4.383, 7.211, 6.667]], "Hf": [[9.441, 9.349, 4.774], [7.731, 1.474, 7.237], [1.996, 4.672, 5.603], [1.006, 8.823, 1.376], [4.594, 7.052, 1.673], [7.022, 4.982, 2.118], [6.64, 7.168, 9.318], [2.056, 8.808, 5.68], [3.065, 8.132, 9.35], [0.144, 3.838, 2.027], [8.254, 1.971, 10.299], [2.403, 2.084, 7.404], [9.831, 6.539, 3.536], [7.482, 3.113, 4.534], [2.329, 4.385, 9.709], [7.439, 8.922, 1.63], [4.493, 0.909, 5.284], [9.626, 9.01, 8.695]], "O": [[6.22, 5.549, 8.14], [0.585, 2.221, 3.374], [3.77, 7.736, 5.069], [8.016, 5.348, 4.021], [2.197, 3.79, 1.554], [1.22, 2.762, 5.904], [0.344, 4.574, 0.003], [8.725, 3.032, 8.696], [5.591, 8.691, 2.594], [5.636, 9.6, 5.221], [2.247, 2.069, 9.404], [6.536, 9.107, 10.145], [6.738, 6.811, 1.18], [3.343, 4.598, 4.016], [6.109, 0.234, 7.58], [4.252, 2.225, 1.067], [3.931, 10.13, 9.66], [7.894, 8.141, 7.999], [5.433, 6.367, 3.518], [8.178, 9.976, 6.26], [5.321, 8.163, 7.862], [9.973, 2.104, 0.995], [9.191, 8.365, 0.352], [0.139, 10.105, 2.651], [0.509, 6.917, 1.693], [4.658, 4.929, 1.46], [6.599, 3.161, 7.691], [10.237, 6.943, 8.676], [6.363, 4.605, 5.669], [0.803, 8.09, 4.168], [4.095, 5.447, 6.283], [1.229, 9.158, 9.713], [8.99, 7.269, 5.398], [3.025, 0.295, 6.651], [8.749, 0.519, 8.858], [7.985, 0.516, 1.549], [0.195, 8.714, 6.832], [8.2, 5.739, 9.634], [2.929, 8.116, 1.33], [4.712, 7.126, 10.028], [8.528, 8.282, 3.187], [4.096, 2.677, 6.544], [8.481, 3.078, 2.771], [8.677, 5.423, 6.938], [2.337, 6.289, 9.724], [8.811, 0.953, 4.171], [6.331, 7.342, 5.743], [6.239, 1.511, 9.804], [5.79, 3.738, 3.367], [4.394, 3.847, 9.175], [2.137, 4.162, 7.721], [6.971, 3.625, 0.586], [8.892, 2.643, 5.961], [9.042, 5.398, 1.788], [1.09, 6.257, 6.095], [2.838, 7.878, 7.395], [6.359, 1.767, 5.391], [3.057, 9.937, 4.193], [0.782, 0.279, 5.136], [2.259, 0.379, 1.579], [3.48, 1.971, 3.692], [0.589, 4.85, 3.839]], "Ti": [[9.853, 6.242, 0.031], [3.776, 3.547, 2.457], [1.982, 0.788, 3.341], [5.144, 4.164, 7.445]]}}, "structure_relaxed_by_dft": {"cubic_cell_side_angstrom": 10.318, "positions_angstrom": {"Al": [[5.432, 2.99, 0.004], [5.383, 8.077, 4.294], [9.361, 1.243, 2.504], [9.927, 6.783, 6.893], [4.989, 4.997, 4.58], [7.572, 6.039, 5.628], [7.863, 4.548, 8.26], [5.626, 10.276, 9.221], [10.236, 1.885, 5.037], [6.647, 8.987, 6.731], [3.12, 1.079, 0.261], [4.387, 7.205, 6.651]], "Hf": [[9.419, 9.352, 4.76], [7.718, 1.481, 7.241], [1.988, 4.675, 5.596], [1.008, 8.822, 1.386], [4.583, 7.046, 1.67], [7.017, 4.989, 2.116], [6.639, 7.162, 9.305], [2.043, 8.783, 5.682], [3.059, 8.128, 9.335], [0.158, 3.841, 2.022], [8.254, 1.982, 10.304], [2.39, 2.063, 7.396], [9.825, 6.535, 3.535], [7.486, 3.086, 4.508], [2.309, 4.37, 9.693], [7.429, 8.917, 1.624], [4.495, 0.904, 5.292], [9.618, 9.005, 8.694]], "O": [[6.187, 5.55, 8.13], [0.582, 2.221, 3.373], [3.764, 7.725, 5.053], [8.016, 5.322, 4.02], [2.209, 3.787, 1.552], [1.23, 2.762, 5.882], [0.346, 4.585, 0.014], [8.717, 3.036, 8.689], [5.581, 8.687, 2.59], [5.63, 9.582, 5.218], [2.244, 2.062, 9.401], [6.547, 9.106, 10.123], [6.734, 6.82, 1.177], [3.346, 4.571, 4.017], [6.092, 0.238, 7.564], [4.262, 2.21, 1.068], [3.928, 10.119, 9.657], [7.895, 8.131, 7.982], [5.443, 6.35, 3.511], [8.165, 9.976, 6.251], [5.321, 8.157, 7.85], [9.989, 2.101, 0.99], [9.167, 8.345, 0.349], [0.13, 10.099, 2.668], [0.513, 6.912, 1.692], [4.668, 4.928, 1.46], [6.593, 3.169, 7.691], [10.225, 6.93, 8.676], [6.356, 4.585, 5.663], [0.794, 8.093, 4.157], [4.091, 5.44, 6.267], [1.222, 9.15, 9.704], [8.976, 7.264, 5.387], [3.015, 0.281, 6.651], [8.758, 0.524, 8.852], [7.986, 0.52, 1.546], [0.189, 8.707, 6.83], [8.175, 5.725, 9.627], [2.912, 8.099, 1.334], [4.715, 7.154, 10.029], [8.525, 8.273, 3.176], [4.091, 2.661, 6.548], [8.476, 3.079, 2.732], [8.652, 5.429, 6.939], [2.367, 6.271, 9.7], [8.791, 0.982, 4.163], [6.32, 7.327, 5.738], [6.248, 1.512, 9.781], [5.788, 3.725, 3.358], [4.384, 3.834, 9.174], [2.144, 4.144, 7.702], [6.964, 3.631, 0.58], [8.886, 2.647, 5.962], [9.036, 5.406, 1.795], [1.087, 6.268, 6.094], [2.839, 7.863, 7.384], [6.346, 1.768, 5.39], [3.04, 9.928, 4.198], [0.765, 0.282, 5.154], [2.249, 0.373, 1.58], [3.492, 1.96, 3.694], [0.601, 4.845, 3.836]], "Ti": [[9.823, 6.248, 0.042], [3.798, 3.539, 2.455], [1.982, 0.792, 3.347], [5.123, 4.16, 7.442]]}}, "run_times": ["melt and quench on the learned potential PET-MAD-S 1.6 (with VASP's single points, to correct its pressure), 6 runs (96 to 99 atoms): 5,715 to 6,607 s each on 4 vCPUs (AMD EPYC, Intel Xeon).", "r²SCAN+rVV10 relaxation in VASP, 6 runs (96 to 99 atoms): 305 to 5,343 s each on 16 vCPUs (AMD EPYC, Intel Xeon).", "r²SCAN response to a field in VASP, 4 runs (96 to 99 atoms): 705 to 1,141 s each on 16 vCPUs (AMD EPYC, Intel Xeon).", "r²SCAN+rVV10 force constants in VASP, 4 runs (96 to 99 atoms): 689 to 1,286 s each on 16 vCPUs (AMD EPYC, Intel Xeon).", "r²SCAN+rVV10 elastic constants in VASP, 6 runs (96 to 99 atoms): 927 to 1,545 s each on 16 vCPUs (AMD EPYC, Intel Xeon).", "HSE06 levels in VASP, 4 runs (96 to 99 atoms): 115 to 273 s each on 16 vCPUs (AMD EPYC, Intel Xeon).", "r²SCAN optical spectrum in VASP, 4 runs (96 to 99 atoms): 536 to 832 s each on 16 vCPUs (AMD EPYC, Intel Xeon)."]}